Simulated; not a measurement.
{"formula": "B6P", "space_group": "R-3m", "property": "point defect", "of": {"defect": "O on P's site"}, "method": {"name": "HSE06 supercell at one k-point, with the atoms held where r²SCAN left them after a search in PBEsol, and corrected for its size", "program": "VASP 6.6.1, with our DFT code for the band gap and the permittivities, our DFT code for the step to the valence-band top, and pydefect 0.10.1 for the correction", "known_error": "Twenty donors' levels were 0.13 eV from measured ones on average, but the eight deeper than 0.1 eV were 0.3 off and the worst 1.2. Any check of this hybrid's levels against measurement, here or in the notes, used r²SCAN's step from the supercell's highest filled level to the valence-band top. None was repeated with the hybrid's own step, which is used here. That step is calculated in our DFT code, and is taken to be the same in VASP."}, "notes": ["Charges from +1 to −1 were calculated, in a supercell of 112 atoms whose images lie 10.5 Å apart. There, at one mean-value k-point, away from Γ, VASP relaxed eleven defect structures with PBEsol, and then, with r²SCAN, the best at each charge that the defect held. A relaxation stops, often at its first step in the second functional, once it is predicted to gain under 4 meV more in the first or 8 meV in the second, and that gain is counted. One that runs out of steps may have up to 50 meV left. The size correction (after Kumagai and Oba) uses a static permittivity of 7.5 to 7.7 by axis.", "Only the nearest neighbours are listed, so longer bonds may be left out.", "The remaining notes are on the crystal's structure and ground state.", "The gap in r²SCAN is typically 20 to 30% too narrow, by our tests."], "caution": "Some of these results are doubtful; see the notes after them.", "structure": {"cell": {"a": 5.98, "c": 11.829}, "sites": [["B", "18h", 0.1046, 0.8954, 0.3826], ["B", "18h", 0.1555, 0.8445, 0.5284], ["P", "6c", 0, 0, 0.0949]], "relaxed_in": "r²SCAN", "starting_structure": "a calculated one from the Materials Project"}, "values": {"host_band_gap_eV": 3.22, "stable_charges": [1, 0, -1], "transition_levels": [{"charges": "+1/0", "above_valence_band_eV": 0.36, "below_conduction_band_eV": 2.85}, {"charges": "0/-1", "above_valence_band_eV": 2.17, "below_conduction_band_eV": 1.05}]}, "ground_state": {"method": "r²SCAN", "program": "our DFT code", "energy_above_hull_meV_per_atom": 0, "magnetic_order": "none"}, "notes_on_the_results": {"notes": ["VASP then ran HSE06 on three of the defect's structures and on the perfect cell, with the atoms held. Those are the states that were stable in r²SCAN or might become so, and the hybrid hasn't tested any other charge. The valence-band top is the perfect cell's highest level, moved by HSE06's own step from its k-point to the true top, and the gap of 3.2 eV is HSE06's by our DFT code. The step from the perfect cell's highest filled level to the valence-band top is 0.47 eV, by two HSE06 runs in our DFT code on r²SCAN's structures: the perfect supercell at its one k-point, and the crystal's own cell on a k-mesh. Having only one k-point shifts that level, usually downwards through the exact exchange, and counting the step from it cancels that error.", "As the Fermi level rises through the gap, the defect's charge goes from +1 to 0, then −1. (+1/0) lies 0.36 eV above the valence-band top and 2.85 eV below the conduction-band bottom. (0/−1) lies 2.17 eV above the valence-band top and 1.05 eV below the conduction-band bottom.", "Counting from the valence-band top, the study from r²SCAN's energies, in the same gap, has (+1/0) at 0.46 eV; (0/−1) at 2.24 eV.", "At a charge of +1, it has 3 B at 1.65 Å, where P had 3 B at 1.91 Å and 1 P at 2.24 Å (of which 1 P is now 3.01 Å away), and lies 0.4 Å off the site. At a charge of 0, with one unpaired electron and 65% of the atoms' spin on one P, it has 3 B at 1.64 Å, where P had 3 B at 1.91 Å and 1 P at 2.24 Å (of which 1 P is now 2.94 Å away), and lies 0.5 Å off the site. At a charge of −1, it has 3 B at 1.63 Å, where P had 3 B at 1.91 Å and 1 P at 2.24 Å (of which 1 P is now 2.92 Å away), and lies 0.6 Å off the site.", "HSE06 often makes so wide a gap too narrow, by a few tenths of an eV or, in the widest, by over 2 eV, so levels may lie further from one edge or both than is given, and one just inside the true gap may be missed."]}, "run_times": {"this_property": ["Our DFT code, r²SCAN single point (14 atoms, 80 k-points): 5 s on 4 vCPUs (Intel Xeon 6975P-C).", "Our DFT code, HSE06 single point with band energies (14 atoms, 80 k-points, bands at 4 k-points): 27 s on 16 vCPUs (AMD EPYC).", "Our DFT code, r²SCAN single point with band energies (14 atoms, 175 k-points, bands at 4 k-points): 13 s on 4 vCPUs (AMD EPYC 7571).", "Our DFT code, r²SCAN DFPT Γ-point phonons, permittivity and Born charges with their ground state (14 atoms, 5×5×5 k-mesh, further k-points of its own for the field's response): 17 s on 16 vCPUs (AMD EPYC).", "pydefect, finite-size charge corrections, 12 runs: 2 to 3 s each on 4 vCPUs (AMD EPYC), summing to 33 s.", "Our DFT code, HSE06 single point of the perfect supercell for the step to the valence-band top (112 atoms, 1 k-point): 18 s on 16 vCPUs (Intel Xeon).", "Our DFT code, HSE06 single point with band edges for the step to the valence-band top (14 atoms, 216 k-points): 16 s on 16 vCPUs (Intel Xeon).", "Its runs, timed or not, include those on the perfect crystal, and the semilocal search for the defect's structures."]}}